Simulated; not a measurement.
{"formula": "Sb5O7I", "space_group": "P2_1/c", "property": "the gap and the moments in a hybrid functional", "method": {"name": "a hybrid functional, starting from the crystal as relaxed in r²SCAN+rVV10", "program": "dft", "settings": {"hybrid": "B3LYP"}, "run_in": "B3LYP", "as_run": ["The DFT code calculated the crystal as relaxed in r²SCAN+rVV10, with no atom moved, in B3LYP, which has 20% exact exchange at every range, with parameters fitted to molecules."], "in_general": "Bands and any moments are made self-consistent in the hybrid from the ground state's magnetic order, with atoms held and without spin–orbit coupling. The less a crystal screens, the more exact exchange it needs. In our tests against 125 nonmagnetic solids' measured gaps, HSE06 was mostly nearer where PBE0 gave under 5 eV, which averaged 0.5 too wide. PBE0 was nearer above. Beyond 6.5 eV both fell short. The DFT code gives the levels and the moments, and our own scripts find the band edges among them.", "caveats": ["Spin–orbit coupling, which is left out, may narrow this gap. In our tests on 207 iodides, pooled over methods from PBE and r²SCAN to hybrids and G₀W₀, it took 0.2 eV off the gap in the median, and up to 0.5."]}, "notes": ["The DFT code calculated the crystal as relaxed in r²SCAN+rVV10, with no atom moved, in B3LYP, which has 20% exact exchange at every range, with parameters fitted to molecules."], "structure": {"cell": {"a": 6.77, "b": 12.652, "c": 13.475, "beta": 121.19}, "sites": [["Sb", "4e", 0.0424, 0.2363, 0.0963], ["Sb", "4e", 0.3268, 0.241, 0.4332], ["Sb", "4e", 0.3263, 0.5506, 0.0814], ["Sb", "4e", 0.3308, 0.548, 0.5721], ["Sb", "4e", 0.3441, 0.7438, 0.2581], ["O", "4e", 0.0189, 0.6116, 0.5025], ["O", "4e", 0.102, 0.6709, 0.0418], ["O", "4e", 0.3383, 0.2479, 0.5869], ["O", "4e", 0.3964, 0.6681, 0.4948], ["O", "4e", 0.4578, 0.633, 0.7147], ["O", "4e", 0.4754, 0.6164, 0.004], ["O", "4e", 0.4804, 0.1383, 0.2766], ["I", "4e", 0.0318, 0.0051, 0.7446]], "relaxed_in": "r²SCAN+rVV10", "starting_structure": "a measured one from the Crystallography Open Database"}, "values": {"band_gap_by_B3LYP_in_eV": 3.97}, "notes_on_the_results": {"notes": ["Band gap (B3LYP): 3.97 eV, indirect, from Γ to the zone-boundary point k = (0.5, 0, −1). The least direct gap is 3.99 eV, at Γ. Spin–orbit coupling, which is left out, may narrow this gap. In our tests on 207 iodides, pooled over methods from PBE and r²SCAN to hybrids and G₀W₀, it took 0.2 eV off the gap in the median, and up to 0.5. r²SCAN+rVV10's own gap is 2.98 eV, and direct. Here k is in the reciprocal axes of the conventional cell."]}, "run_times": {"this_calculation": ["B3LYP single point with band energies (52 atoms, 6 k-points, bands at 7 k-points): 77 s on 32 vCPUs (AMD EPYC)."]}}